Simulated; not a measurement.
{"formula": "RhP3", "space_group": "Im-3", "property": "surface energy and work function", "of": {"face": "(1 1 0)", "terminations": ["2 P, with 2 Rh at 0.79 Å beneath it as cut", "P, with 2 P at 0.79 Å beneath it as cut"]}, "method": {"name": "r²SCAN on a slab", "program": "dft", "known_error": "In our r²SCAN tests, work functions were 0.2 eV too low on average and up to 0.7 (37 faces of 16 crystals), and five elements' mean surface energies within 21% of measurement; compounds' are untested."}, "notes": ["The surface stress is rough: in our test on one face of a metal, it went from 0.8 to 1.9 N/m with the mesh and the thickness.", "The cut breaks 13.2 Rh–P (2.35 Å) bonds per nm², for the two new faces together.", "The slab's two sides differ, so its energy and stress are their means, and any pair of numbers is in the order of the terminations.", "The slab is bare and stoichiometric. A learned potential (PET-OMat) chose its cut and starting positions, from which r²SCAN relaxed it, with its middle held. A reconstruction may have been missed, and no other thickness was tried."], "caution": "The crystal's structure or ground state is in some doubt; see the notes after the results.", "structure": {"cell": {"a": 8.026}, "sites": [["Rh", "8c", 0.25, 0.25, 0.25], ["P", "24g", 0, 0.1396, 0.355]], "relaxed_in": "r²SCAN", "starting_structure": "a calculated one from the Materials Project", "slab": {"atoms": 64, "thickness_A": 11.4, "surface_cell": {"a": 6.95, "b": 13.31, "gamma": 100.0}}}, "values": {"mean_surface_energy_J_per_m2": 1.46, "work_function_eV": [4.88, 4.97], "mean_tensile_surface_stress_averaged_over_directions_N_per_m": 0.6, "outer_atoms_move_out_from_slab_middle_A": [{"P": -0.01}, {"P": -0.15}]}, "ground_state": {"method": "r²SCAN", "program": "dft", "energy_above_hull_meV_per_atom": 0, "magnetic_order": "none"}, "notes_on_the_results": {"notes": ["Relaxing forms new P–P bonds of 2.27 Å, and doubles the face's cell.", "Another cut of this face gives 1.52 J/m², as the mean of its two sides.", "The remaining notes are on the crystal's structure and ground state.", "The ground state's bands, in r²SCAN, touch or overlap only slightly, and that functional can close a real gap."]}, "run_times": {"this_property": ["The learned potential PET-OMat, first guess at the structure, which DFT may not use (16 atoms): 11 s on 4 vCPUs (AMD EPYC).", "The learned potential PET-OMat, screening and relaxations of candidate slabs, 3 runs (at most 112 atoms): from 69 s (1 face) to 2.9 min (9 faces) on 16 vCPUs (AMD EPYC), summing to 5.9 min.", "r²SCAN relaxation in a fixed cell, 6 runs (cell with vacuum): from 33 s (48 atoms, 25 k-points, 5 steps) to 4.0 min (64 atoms, 24 k-points, 10 steps) on 16 vCPUs (AMD EPYC), summing to 12 min.", "r²SCAN single point, 9 runs: from 32 s (48 atoms, 49 k-points, cell with vacuum) to 2.5 min (64 atoms, 40 k-points, cell with vacuum) on 16 vCPUs (AMD EPYC), summing to 13 min.", "Together these used 8.3 vCPU-hours.", "These runs were for 6 cuts of its faces together."]}}